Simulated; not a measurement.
{"material": "W₅Si₃ on diamond(110)", "family": "contacts to diamond", "design": {"semiconductor": "diamond", "face": "(110)", "contact": "W5Si3", "termination": null}, "name": "W₅Si₃ on diamond(110)", "semiconductor": "diamond", "semiconductor_face": "(110)", "contact": "W5Si3", "contact_structure": "W₅Si₃ type", "contact_space_group": "I4/mcm", "spin": "none, so any magnetic order is left out", "terminating_element": null, "segregated_element": null, "method": "Periodic cells of alternating semiconductor and contact, each with two interfaces and its own orientation of the contact, which takes the strain. The learned potential PET-MAD chose each cell's endings and arrangement. Our DFT code then relaxed all but the semiconductor's middle in r²SCAN (PAW, 480 eV). A barrier joins r²SCAN's Fermi level to the bulk's HSE06 band edges through the electrostatic potential in that middle, with spin–orbit coupling in the valence edge. It and the interface energy are means of the cell's two interfaces. The interface energy is against the bulk semiconductor and the strained contact, whose strain energy is the learned potential's, at the chemical potentials given, which are in the middle of any range that is left free, and against the pure element for any added atoms. That with no reservoir has each cell at the potentials that favour it least, of those that the two crystals allow. A relaxation has settled once its forces are under 0.12 eV/Å and the next step promises under 0.03 eV, or once they are under 0.35 eV/Å and two steps have gained under 0.03 eV.", "check_against_measurements": {"summary": "This method failed its comparison with measurements on such contacts. Against published hole barriers of 38 contacts on bare or terminated diamond, it was 0.62 eV off (root mean square), and 0.31 eV too high on average. The difference between two contacts or terminations was 0.66 eV off, which ties with the 0.67 eV of predicting none. Compounds and interface energies are unchecked. That comparison came before terminated faces were made to keep their order, and a rerun of most of those cases was no better. The calculated gap is 5.30 eV, against a measured 5.47 (as quoted by Baumann and Nemanich, Journal of Applied Physics 83, 2072, 1998). So these values are this method's, and aren't known to be a real contact's.", "properties": {}}, "notes": ["with one cell, the barrier is that of the arrangement found, and another search could give a different one", "every interface is clean and at 0 K; the search lets the outer 3 to 4 Å of each crystal mix, which for a reactive metal can take up most or all of the contact, as that may be only 11 Å thick", "the search is short and can miss the lowest arrangement, and the barriers have no image lowering or band bending", "the k-mesh is shifted to leave out the zone's centre, so states at a band's very edge aren't sampled; a negative barrier means that the Fermi level lies in the band, and its size is rough", "VASP supplied the band edges' small steps from the k-mesh to the true extrema, and the spin–orbit shift"], "electron_barrier_eV": 4.43, "hole_barrier_eV": 0.87, "hse06_band_gap_eV": 5.3, "interface_energy_J_per_m2": 3.64, "interface_energy_with_no_reservoir_J_per_m2": 3.81, "values_are": "means over the cells", "cells_without_a_result": 0, "barrier_standard_error_eV": 0.14, "barrier_standard_error_is": "from the 0.14 eV by which such a contact's cells usually scatter", "chemical_potentials_against_the_elements_eV": {"C": 0.0, "W": -0.13, "Si": -0.21}, "cells": [{"contact_face": "(110)", "contact_strains_percent": [4.7, 1.9], "area_angstrom2": 35.9, "formula": "C104Si18W24", "electron_barrier_eV": 4.43, "hole_barrier_eV": 0.87, "interface_energy_J_per_m2": 3.64, "k_mesh": [6, 4, 1], "largest_force_eV_per_angstrom": 0.308, "relaxation_settled": true, "thickest_mixed_layer_angstrom": 0.0, "contact_atoms": 42, "contact_atoms_over_3.6_angstrom_from_the_semiconductors": 30, "structure_from_the_learned_potential": {"lattice_angstrom": [[-5.035, 0.0, 0.0], [-2.518, -7.121, 0.0], [1.264, -0.727, 34.064]], "species": ["W", "W", "W", "W", "Si", "Si", "Si", "W", "W", "Si", "Si", "C", "C", "C", "C", "C", "C", "C", "C", "C", "C", "C", "C", "C", "C", "C", "C", "C", "C", "C", "C", "C", "C", "C", "C", "C", "C", "C", "C", "C", "C", "C", "C", "C", "C", "C", "C", "C", "C", "C", "C", "C", "C", "C", "C", "C", "C", "C", "C", "C", "C", "C", "C", "C", "C", "C", "C", "C", "C", "C", "C", "C", "C", "C", "C", "C", "C", "C", "C", "C", "C", "C", "C", "C", "C", "C", "C", "C", "C", "C", "C", "C", "C", "C", "C", "C", "C", "C", "C", "C", "C", "C", "C", "C", "C", "C", "C", "C", "C", "C", "C", "C", "C", "C", "C", "Si", "Si", "W", "W", "Si", "Si", "Si", "W", "W", "W", "W", "W", "Si", "Si", "W", "W", "W", "Si", "W", "W", "Si", "Si", "W", "W", "Si", "W", "W", "W", "Si", "Si", "W"], "cartesian_positions_angstrom": [[-3.784, -3.856, -13.047], [-1.268, -1.642, -13.027], [-6.305, -4.947, -12.065], [-3.788, -0.609, -12.012], [-3.786, -6.321, -11.964], [-5.065, -2.802, -11.063], [-2.499, -2.801, -11.062], [-3.783, -4.682, -10.0], [-1.264, -0.874, -9.956], [-6.298, -5.052, -9.608], [-3.781, -1.248, -9.511], [-3.781, -6.227, -8.256], [-1.268, -2.642, -8.255], [-2.537, -3.536, -8.212], [-5.036, -3.537, -8.211], [-3.787, -2.662, -8.187], [-6.299, -6.254, -8.179], [-0.015, -0.0, -8.178], [-2.511, -0.0, -8.168], [-2.526, -4.445, -6.946], [-5.042, -4.45, -6.946], [-3.782, -5.332, -6.95], [-1.27, -1.787, -6.937], [-6.305, -5.341, -6.92], [-5.054, -0.894, -6.923], [-2.518, -0.896, -6.921], [-3.785, -1.779, -6.899], [-1.263, -2.68, -5.678], [-2.522, -3.559, -5.667], [-3.786, -6.223, -5.671], [-5.042, -3.564, -5.667], [-5.041, -7.118, -5.666], [-6.297, -6.232, -5.662], [-2.524, -7.114, -5.663], [-3.783, -2.677, -5.654], [-1.258, -1.782, -4.408], [-5.043, -4.447, -4.405], [-3.783, -5.332, -4.4], [-2.519, -0.894, -4.41], [-2.52, -4.449, -4.407], [-6.298, -5.339, -4.412], [-5.035, -0.893, -4.407], [-3.778, -1.78, -4.401], [-5.036, -3.561, -3.147], [-6.294, -6.231, -3.147], [-2.518, -3.561, -3.147], [-3.777, -6.231, -3.147], [-2.518, 0.0, -3.147], [-3.777, -2.67, -3.147], [0.0, 0.0, -3.147], [-1.259, -2.67, -3.147], [-3.777, -1.78, -1.888], [-5.036, -4.451, -1.888], [-1.259, -1.78, -1.888], [-2.518, -4.451, -1.888], [-3.777, -5.341, -1.888], [-2.518, -0.89, -1.888], [-6.294, -5.341, -1.888], [-5.036, -0.89, -1.888], [-2.518, 0.0, -0.629], [-3.777, -2.67, -0.629], [0.0, 0.0, -0.629], [-1.259, -2.67, -0.629], [-2.518, -3.561, -0.629], [-3.777, -6.231, -0.629], [-5.036, -3.561, -0.629], [-6.294, -6.231, -0.629], [-3.777, -5.341, 0.629], [-2.518, -0.89, 0.629], [-6.294, -5.341, 0.629], [-5.036, -0.89, 0.629], [-1.259, -1.78, 0.629], [-2.518, -4.451, 0.629], [-3.777, -1.78, 0.629], [-5.036, -4.451, 0.629], [-2.518, -3.561, 1.888], [-3.777, -6.231, 1.888], [-5.036, -3.561, 1.888], [-6.294, -6.231, 1.888], [0.0, 0.0, 1.888], [-1.259, -2.67, 1.888], [-2.518, 0.0, 1.888], [-3.777, -2.67, 1.888], [-1.259, -1.78, 3.147], [-2.518, -4.451, 3.147], [-3.777, -1.78, 3.147], [-5.036, -4.451, 3.147], [-6.294, -5.341, 3.147], [-5.036, -0.89, 3.147], [-3.777, -5.341, 3.147], [-2.518, -0.89, 3.147], [-7.554, -7.118, 4.405], [-2.514, -3.556, 4.396], [-3.778, -6.223, 4.412], [-3.774, -2.67, 4.409], [-5.031, -3.552, 4.42], [-1.253, -2.67, 4.408], [-6.291, -6.223, 4.406], [-5.034, -7.12, 4.424], [-2.519, -4.446, 5.647], [-3.786, -5.322, 5.662], [-5.032, -0.896, 5.668], [-2.518, -0.905, 5.693], [-6.28, -5.323, 5.671], [-5.029, -4.438, 5.677], [-3.776, -1.787, 5.686], [-1.256, -1.776, 5.68], [-3.783, -6.223, 6.907], [-2.513, -7.093, 6.918], [-6.278, -6.225, 6.919], [-2.515, -3.556, 6.925], [-3.77, -2.696, 6.953], [-1.262, -2.691, 6.945], [-5.029, -7.124, 7.0], [-5.036, -3.586, 6.994], [-2.514, -4.971, 8.252], [-5.026, -1.18, 8.343], [-5.032, -5.35, 8.694], [-2.512, -1.543, 8.737], [-3.797, -3.424, 9.801], [-1.232, -3.426, 9.805], [-5.037, -7.026, 10.707], [-2.525, -5.611, 10.754], [-5.037, -1.279, 10.807], [-5.034, -4.584, 11.764], [-2.519, -2.37, 11.785], [-6.29, -7.031, 13.07], [-2.516, -4.65, 13.075], [-5.039, -2.307, 13.087], [-3.784, -7.03, 13.072], [-2.519, -2.4, 14.413], [-5.035, -4.557, 14.409], [-5.041, -7.036, 15.332], [-5.039, -1.361, 15.422], [-2.521, -5.579, 15.424], [-1.26, -3.473, 16.401], [-3.783, -3.474, 16.402], [-2.522, -1.369, 17.381], [-5.043, -5.583, 17.384], [-2.52, -7.037, 17.476], [-5.038, -2.398, 18.396], [-2.519, -4.553, 18.39], [-3.774, -7.043, 19.735], [-5.036, -4.647, 19.72], [-2.523, -2.303, 19.732], [-6.303, -7.04, 19.736]]}, "structure_relaxed_in_r2scan": {"lattice_angstrom": [[-5.035, 0.0, 0.0], [-2.518, -7.121, 0.0], [1.261, -0.794, 33.968]], "species": ["W", "W", "W", "W", "Si", "Si", "Si", "W", "W", "Si", "Si", "C", "C", "C", "C", "C", "C", "C", "C", "C", "C", "C", "C", "C", "C", "C", "C", "C", "C", "C", "C", "C", "C", "C", "C", "C", "C", "C", "C", "C", "C", "C", "C", "C", "C", "C", "C", "C", "C", "C", "C", "C", "C", "C", "C", "C", "C", "C", "C", "C", "C", "C", "C", "C", "C", "C", "C", "C", "C", "C", "C", "C", "C", "C", "C", "C", "C", "C", "C", "C", "C", "C", "C", "C", "C", "C", "C", "C", "C", "C", "C", "C", "C", "C", "C", "C", "C", "C", "C", "C", "C", "C", "C", "C", "C", "C", "C", "C", "C", "C", "C", "C", "C", "C", "C", "Si", "Si", "W", "W", "Si", "Si", "Si", "W", "W", "W", "W", "W", "Si", "Si", "W", "W", "W", "Si", "W", "W", "Si", "Si", "W", "W", "Si", "W", "W", "W", "Si", "Si", "W"], "cartesian_positions_angstrom": [[-3.786, -3.881, -12.996], [-1.251, -1.557, -12.974], [-6.293, -4.912, -12.025], [-3.782, -0.546, -11.996], [-3.787, -6.288, -11.896], [-5.07, -2.765, -11.018], [-2.487, -2.763, -11.027], [-3.776, -4.606, -9.992], [-1.258, -0.854, -9.938], [-6.295, -4.993, -9.553], [-3.777, -1.226, -9.47], [-3.78, -6.22, -8.237], [-1.261, -2.632, -8.252], [-2.516, -3.53, -8.209], [-5.042, -3.53, -8.207], [-3.78, -2.654, -8.176], [-6.294, -6.24, -8.16], [-0.003, 0.009, -8.166], [-2.517, 0.004, -8.164], [-2.517, -4.436, -6.941], [-5.034, -4.437, -6.94], [-3.775, -5.319, -6.946], [-1.257, -1.781, -6.945], [-6.293, -5.33, -6.909], [-5.045, -0.891, -6.919], [-2.508, -0.896, -6.915], [-3.778, -1.772, -6.892], [-1.263, -2.666, -5.674], [-2.52, -3.553, -5.666], [-3.779, -6.223, -5.674], [-5.039, -3.551, -5.666], [-5.038, -7.112, -5.664], [-6.295, -6.219, -5.656], [-2.517, -7.11, -5.666], [-3.779, -2.664, -5.657], [-1.258, -1.779, -4.407], [-5.035, -4.449, -4.41], [-3.777, -5.337, -4.407], [-2.514, -0.886, -4.407], [-2.52, -4.45, -4.409], [-6.295, -5.334, -4.398], [-5.039, -0.883, -4.41], [-3.778, -1.776, -4.397], [-5.036, -3.561, -3.147], [-6.294, -6.231, -3.147], [-2.518, -3.561, -3.147], [-3.777, -6.231, -3.147], [-2.518, 0.0, -3.147], [-3.777, -2.67, -3.147], [0.0, 0.0, -3.147], [-1.259, -2.67, -3.147], [-3.777, -1.78, -1.888], [-5.036, -4.451, -1.888], [-1.259, -1.78, -1.888], [-2.518, -4.451, -1.888], [-3.777, -5.341, -1.888], [-2.518, -0.89, -1.888], [-6.294, -5.341, -1.888], [-5.036, -0.89, -1.888], [-2.518, 0.0, -0.629], [-3.777, -2.67, -0.629], [0.0, 0.0, -0.629], [-1.259, -2.67, -0.629], [-2.518, -3.561, -0.629], [-3.777, -6.231, -0.629], [-5.036, -3.561, -0.629], [-6.294, -6.231, -0.629], [-3.777, -5.341, 0.629], [-2.518, -0.89, 0.629], [-6.294, -5.341, 0.629], [-5.036, -0.89, 0.629], [-1.259, -1.78, 0.629], [-2.518, -4.451, 0.629], [-3.777, -1.78, 0.629], [-5.036, -4.451, 0.629], [-2.518, -3.561, 1.888], [-3.777, -6.231, 1.888], [-5.036, -3.561, 1.888], [-6.294, -6.231, 1.888], [0.0, 0.0, 1.888], [-1.259, -2.67, 1.888], [-2.518, 0.0, 1.888], [-3.777, -2.67, 1.888], [-1.259, -1.78, 3.147], [-2.518, -4.451, 3.147], [-3.777, -1.78, 3.147], [-5.036, -4.451, 3.147], [-6.294, -5.341, 3.147], [-5.036, -0.89, 3.147], [-3.777, -5.341, 3.147], [-2.518, -0.89, 3.147], [-7.555, -7.12, 4.402], [-2.513, -3.557, 4.4], [-3.781, -6.231, 4.408], [-3.773, -2.672, 4.41], [-5.033, -3.553, 4.411], [-1.256, -2.669, 4.412], [-6.294, -6.234, 4.403], [-5.036, -7.125, 4.413], [-2.523, -4.442, 5.643], [-3.782, -5.331, 5.66], [-5.036, -0.891, 5.653], [-2.513, -0.901, 5.689], [-6.293, -5.33, 5.652], [-5.036, -4.45, 5.676], [-3.774, -1.782, 5.681], [-1.258, -1.787, 5.688], [-3.779, -6.226, 6.907], [-2.517, -7.095, 6.899], [-6.292, -6.221, 6.908], [-2.52, -3.559, 6.926], [-3.783, -2.683, 6.952], [-1.25, -2.691, 6.956], [-5.037, -7.119, 6.977], [-5.032, -3.593, 6.98], [-2.519, -4.991, 8.214], [-5.037, -1.221, 8.295], [-5.037, -5.362, 8.68], [-2.52, -1.609, 8.734], [-3.808, -3.454, 9.769], [-1.226, -3.451, 9.76], [-5.027, -7.05, 10.639], [-2.513, -5.67, 10.739], [-5.038, -1.305, 10.768], [-5.045, -4.659, 11.716], [-2.509, -2.335, 11.738], [-6.287, -7.087, 13.038], [-2.507, -4.686, 13.014], [-5.048, -2.355, 13.036], [-3.78, -7.067, 13.044], [-2.518, -2.456, 14.366], [-5.032, -4.579, 14.361], [-5.038, -7.072, 15.291], [-5.049, -1.399, 15.366], [-2.502, -5.606, 15.367], [-1.258, -3.504, 16.352], [-3.777, -3.505, 16.357], [-2.532, -1.404, 17.343], [-5.021, -5.61, 17.344], [-2.514, -7.059, 17.419], [-5.037, -2.431, 18.349], [-2.516, -4.554, 18.344], [-3.772, -7.065, 19.666], [-5.022, -4.655, 19.674], [-2.528, -2.324, 19.696], [-6.3, -7.044, 19.672]]}}], "notes_on_the_results": {"notes": ["the search could add or remove atoms at the chemical potentials given, as if from a reservoir, and the interface energy includes what that gained; had the two crystals been their only source, with pure elements left over, the same cells would give 3.81 J/m², or less if those elements reacted in turn"]}, "run_times": ["structure search with the learned potential PET-MAD (146 atoms): 847 s on 16 vCPUs (AMD EPYC).", "r²SCAN relaxation in our DFT code (146 atoms): 315 s on 16 vCPUs (AMD EPYC).", "r²SCAN single point in our DFT code (146 atoms): 214 s on 16 vCPUs (AMD EPYC)."]}